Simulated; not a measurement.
{"formula": "CsSmP4O12", "space_group": "P2_1/c", "property": "relaxed structure and formation energy", "method": {"name": "r²SCAN", "program": "our DFT code", "known_error": "On compounds of trivalent lanthanides with 4f in the core in our tests, it missed measured volumes by 1.5% and five formation enthalpies by 0.1 eV per atom on average. Its competing phases and elements may have used any of our builds. Put on one zero, their energies agreed within 0.13 meV per atom in nine of ten, but about one magnetic run in fifty ended in another state."}, "notes": ["A learned potential took the relaxation's first steps, and DFT finished it. No distortion of lower symmetry was looked for, except any that an order of spins or orbitals brings, so the crystal may be unstable against one.", "The hull is built from a list of measured and predicted phases of these elements, in the same method. Most of those were relaxed by a learned potential and then loosely by DFT, which in a few left the potential's cell as it was.", "A label such as P1 counts that element's sites, in the structure's order.", "The formation energy is relative to bcc Cs, rhombohedral Sm, black P (measured enthalpies usually start from red P or else from white P, which lies higher) and O₂ molecules.", "Our list of phases has no other structure of this formula, so none was compared.", "Sm is calculated as trivalent, with its 4f electrons held in the core, so their moment and levels are left out. Its PAW file is pslibrary's, regenerated with an added f projector that was set by agreement with VASP.", "Holding 4f in the core leaves false steps in formation energy from one lanthanide to the next. In our tests against measurement, and relative to La₂O₃, the sesquioxides in plain r²SCAN are bound too weakly by 0.4 eV for each Pr, 0.25 for Nd and 0.1 for Sm, and too strongly by up to 0.1 for Tb to Er and 0.2 for Tm. Gd's and Lu's, with 4f in the valence, are 0.15 and 0.2 too weak on that scale. The steps are smaller in alloys. The energy above the hull mostly cancels these steps. A frozen 4f shell overstates the lanthanides' contraction. In our r²SCAN tests against measured cells, insulators' volumes were typically 2% too large with Pr or Nd and 1 to 2% too small with Dy to Tm, against 0.5% too large with Y, La or Lu. Sm's empty 4f level may really lie below the conduction band, and narrow the gap.", "The gap in r²SCAN is usually too narrow, unless a real 4f level lies inside it."], "structure": {"cell": {"a": 10.403, "b": 8.998, "c": 12.971, "beta": 123.85}, "sites": [["Cs", "4e", 0.2232, 0.0639, 0.0407], ["Sm", "4e", 0.3168, 0.7266, 0.8187], ["P", "4e", 0.0313, 0.0283, 0.2858], ["P", "4e", 0.1993, 0.6058, 0.0263], ["P", "4e", 0.3265, 0.1743, 0.3665], ["P", "4e", 0.3867, 0.0933, 0.7419], ["O", "4e", 0.0431, 0.5423, 0.905], ["O", "4e", 0.0768, 0.5824, 0.7258], ["O", "4e", 0.1244, 0.5966, 0.2939], ["O", "4e", 0.1598, 0.1579, 0.3469], ["O", "4e", 0.1616, 0.7081, 0.0961], ["O", "4e", 0.2669, 0.0491, 0.5997], ["O", "4e", 0.2788, 0.2068, 0.7575], ["O", "4e", 0.2991, 0.6627, 0.9863], ["O", "4e", 0.3712, 0.0337, 0.3342], ["O", "4e", 0.4232, 0.5381, 0.3234], ["O", "4e", 0.4296, 0.2453, 0.4898], ["O", "4e", 0.4832, 0.6784, 0.7462]], "relaxed_in": "r²SCAN", "before_relaxation": {"source": "a calculated one from the Materials Project", "space_group": "P2_1/c", "cell": {"a": 10.591, "b": 9.082, "c": 13.108, "beta": 123.54}, "sites": [["Cs", "4e", 0.2234, 0.0659, 0.0389], ["Sm", "4e", 0.3164, 0.7258, 0.8188], ["P", "4e", 0.0345, 0.0303, 0.287], ["P", "4e", 0.2014, 0.6046, 0.0263], ["P", "4e", 0.3266, 0.1742, 0.3655], ["P", "4e", 0.3867, 0.0915, 0.7412], ["O", "4e", 0.0479, 0.5385, 0.9074], ["O", "4e", 0.0788, 0.5821, 0.7276], ["O", "4e", 0.1196, 0.5977, 0.2905], ["O", "4e", 0.1605, 0.1614, 0.3448], ["O", "4e", 0.1654, 0.7084, 0.0964], ["O", "4e", 0.2671, 0.0499, 0.5998], ["O", "4e", 0.2815, 0.2067, 0.7575], ["O", "4e", 0.2996, 0.6611, 0.9856], ["O", "4e", 0.3673, 0.0329, 0.3313], ["O", "4e", 0.4201, 0.5399, 0.3218], ["O", "4e", 0.43, 0.2427, 0.4886], ["O", "4e", 0.4843, 0.6739, 0.7485]]}}, "values": {"formation_energy_eV_per_atom": -2.672, "energy_above_hull_meV_per_atom": 0, "band_gap_eV": 6.45, "gap_is_direct": false, "least_direct_gap_eV": 6.46, "density_g_per_cm3": 3.95, "volume_Å3_per_atom": 14.0, "magnetic_order_without_4f_moments": "none", "dimensions_of_bonding": 3, "is_polar": false, "nearest_neighbours_Å": {"P–O": 1.48, "Sm–O": 2.35, "Cs–O": 3.08}, "neighbours": {"Cs": "14 O at 3.08 to 3.93 Å [1 more O at 4.22 Å]", "Sm": "8 O at 2.35 to 2.47 Å [SmO₈ square antiprism]", "P1, P2, P3 and P4": "4 O at 1.48 to 1.61 Å", "O1": "2 P at 1.61 Å (125° apart)", "O2 and O5": "1 P at 1.49 Å, 1 Sm at 2.45 to 2.47 Å and 2 Cs (1 at 3.11 to 3.42 and 1 at 3.73 to 3.93 Å)", "O3, O9, O10, O11 and O12": "1 P at 1.48 to 1.49 Å, 1 Sm at 2.37 to 2.43 Å and 1 Cs at 3.08 to 3.34 Å", "O4, O6 and O7": "2 P at 1.60 to 1.61 Å (129 to 134° apart) and 1 Cs at 3.27 to 3.54 Å", "O8": "1 P at 1.49 Å and 1 Sm at 2.35 Å"}, "shortest_distances_of_other_pairs_Å": {"Cs–P": 3.62}, "lowest_mixture_of_other_formulas": [{"formula": "SmP3O9", "space_group": "C222_1", "share_of_atoms": 0.722, "formation_energy_eV_per_atom": -2.722, "structure_is_from": "the Materials Project"}, {"formula": "CsPO3", "space_group": "P2_1/c", "share_of_atoms": 0.278, "formation_energy_eV_per_atom": -2.452, "structure_is_from": "the Materials Project"}], "energy_above_that_mixture_meV_per_atom": -26}, "notes_on_the_results": {"notes": ["Through its 8 O, Sm shares corners with 8 P. Through its 4 O, each P shares corners with 2 Sm and 2 P (P–O–P 125 to 134°). That count leaves out Cs.", "The relaxed crystal is itself among the listed phases, one from the Materials Project, and the Materials Project or the COD lists a sample in its space group.", "No moments survive from a start with parallel spins.", "The band gap is indirect, from a point near k = (0.16, 0.01, 0.3) to Γ. At their nearest, the two edges' k-points lie 0.26 Å⁻¹ apart. The least direct gap lies at Γ. Here k is in the reciprocal axes of the conventional cell."]}, "run_times": {"relaxation_and_ground_state": ["The learned potential PET-OMat, first guess at the structure, which DFT may not use (72 atoms): 13 s on 4 vCPUs (AMD EPYC).", "Our DFT code, r²SCAN single point (72 atoms, 12 k-points, spin-polarised): 51 s on 4 vCPUs (AMD EPYC).", "Our DFT code, r²SCAN single point (72 atoms, 48 k-points): 35 s on 16 vCPUs (Intel Xeon).", "Our DFT code, r²SCAN relaxation (72 atoms, 12 k-points, 8 steps): 19 s on 16 vCPUs (AMD EPYC).", "Our DFT code, r²SCAN single point with band energies (72 atoms, 12 k-points, bands at 50 k-points): 55 s on 16 vCPUs (AMD EPYC).", "Our DFT code, r²SCAN single point with band energies (72 atoms, 12 k-points, bands at 20 k-points): 4 s on one H100 GPU.", "Together these used 33 vCPU-minutes and 4 s of an H100."]}}